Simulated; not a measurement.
{"formula": "NaAlGe", "space_group": "P4/nmm", "property": "phonon spectrum", "method": {"name": "harmonic phonons by finite displacements in r²SCAN", "program": "The DFT code for the forces and phonopy 4.13 for the interpolation, with our own scripts for the force constants and sums", "known_error": "In our tests on crystals that r²SCAN makes metals without moments, the entropy at 298 K was typically 2% from the measured one and at worst 13% too low (13 crystals), the highest optical frequency at Γ, without any longitudinal shift, typically 4% and at worst 14% (14), and the zone's boundary wasn't tested."}, "notes": ["The force constants are from frozen waves at 10 distinct wavevectors, on a superlattice that is at least 16 Å across.", "The electrons are smeared by 0.15 eV, which weakens any anomaly that comes from the Fermi surface.", "The sums over the modes are given whether or not the crystal survives to each temperature, and leave out anharmonicity, thermal expansion and the electrons' part.", "The k-points can move a metal's low modes far: in our tests a denser mesh raised one by half in one metal, and made a large imaginary one real in another.", "An instability that the Fermi surface causes between the calculated wavevectors could be missed, as could a weak one to a uniform strain.", "The Debye temperature is that of a Debye spectrum with the same mean frequency, and can lie far from the usual one, which rests on the sound waves.", "The dispersion's lines are in the reciprocal axes of the conventional cell, and run from Γ up to the wave that doubles the primitive cell. A point with * is interpolated, which is least sure for the lowest branches, and can make a real mode imaginary."], "caution": "Some of these results are doubtful; see the notes after them.", "structure": {"origin_choice": 2, "cell": {"a": 4.144, "c": 7.357}, "sites": [["Na", "2c", 0.25, 0.25, 0.3614], ["Al", "2a", 0.75, 0.25, 0], ["Ge", "2c", 0.25, 0.25, 0.7863]], "relaxed_in": "r²SCAN", "starting_structure": "a measured one from the Crystallography Open Database"}, "values": {"has_imaginary_modes": false, "highest_frequency_cm-1": 356, "optical_frequencies_at_gamma_cm-1": [75, 75, 127, 127, 150, 150, 154, 166, 184, 224, 236, 236, 309, 309, 348], "frequencies_at_zone_boundary_cm-1": {"Z": [45, 45, 65, 65, 76, 129, 129, 134, 148, 148, 170, 190, 224, 236, 236, 308, 308, 349], "R": [90, 90, 98, 98, 126, 126, 129, 129, 162, 162, 186, 186, 255, 255, 279, 279, 322, 322], "X": [98, 98, 104, 104, 130, 130, 131, 131, 150, 150, 185, 185, 253, 253, 278, 278, 315, 315], "M": [98, 98, 121, 121, 142, 142, 145, 145, 160, 160, 182, 182, 209, 209, 254, 254, 356, 356], "A": [106, 106, 114, 114, 130, 130, 154, 154, 173, 173, 174, 174, 209, 209, 254, 254, 352, 352]}, "dispersion_cm-1": {"(ζ, 0, 0)": {"ζ = 0": [0, 0, 0, 75, 75, 127, 127, 150, 150, 154, 166, 184, 224, 236, 236, 309, 309, 348], "ζ = 1/8*": [24, 24, 55, 81, 102, 126, 127, 148, 149, 159, 164, 185, 223, 240, 248, 304, 306, 341], "ζ = 1/4*": [51, 56, 94, 98, 123, 125, 128, 144, 157, 159, 166, 189, 226, 250, 273, 288, 299, 330], "ζ = 3/8*": [78, 86, 103, 113, 127, 128, 129, 136, 150, 159, 177, 190, 237, 264, 269, 290, 298, 324], "ζ = 1/2": [98, 98, 104, 104, 130, 130, 131, 131, 150, 150, 185, 185, 253, 253, 278, 278, 315, 315]}, "(ζ, ζ, 0)": {"ζ = 0": [0, 0, 0, 75, 75, 127, 127, 150, 150, 154, 166, 184, 224, 236, 236, 309, 309, 348], "ζ = 1/8*": [33, 46, 70, 104, 107, 127, 128, 142, 155, 160, 162, 186, 219, 241, 262, 297, 304, 335], "ζ = 1/4": [69, 79, 119, 124, 127, 132, 135, 140, 157, 167, 167, 186, 212, 249, 265, 276, 307, 332], "ζ = 3/8*": [94, 98, 111, 124, 134, 140, 145, 147, 167, 167, 176, 177, 210, 227, 252, 256, 342, 346], "ζ = 1/2": [98, 98, 121, 121, 142, 142, 145, 145, 160, 160, 182, 182, 209, 209, 254, 254, 356, 356]}, "(0, 0, ζ)": {"ζ = 0": [0, 0, 0, 75, 75, 127, 127, 150, 150, 154, 166, 184, 224, 236, 236, 309, 309, 348], "ζ = 1/8*": [16, 16, 25, 74, 74, 127, 127, 150, 150, 152, 167, 184, 224, 236, 236, 308, 308, 348], "ζ = 1/4*": [30, 30, 49, 71, 71, 128, 128, 146, 149, 149, 169, 186, 224, 236, 236, 308, 308, 349], "ζ = 3/8*": [40, 40, 67, 67, 68, 128, 128, 139, 148, 148, 169, 189, 224, 236, 236, 308, 308, 349], "ζ = 1/2": [45, 45, 65, 65, 76, 129, 129, 134, 148, 148, 170, 190, 224, 236, 236, 308, 308, 349]}}, "density_of_states": {"bin_width_cm-1": 20, "percent_of_modes": [0, 1, 2, 3, 7, 10, 17, 11, 11, 5, 3, 4, 7, 5, 4, 3, 5, 2]}, "mean_frequency_cm-1": 180, "mean_frequency_by_element_cm-1": {"Na": 141, "Al": 254, "Ge": 145}, "debye_temperature_of_the_mean_frequency_K": 345, "widest_gap_cm-1": 16, "branch_groups": [{"branches": 12, "range_cm-1": [0, 193], "kinetic_energy_percent": {"Na": 49, "Ge": 44}}, {"branches": 6, "range_cm-1": [209, 356], "kinetic_energy_percent": {"Al": 87, "Ge": 12}}], "zero_point_energy_meV_per_atom": 33.4, "vibrational_free_energy_meV_per_atom": {"50 K": 33, "100 K": 30, "200 K": 12, "298 K": -16, "600 K": -145, "1000 K": -374}, "vibrational_entropy_J_per_K_mol_atoms": {"50 K": 2.7, "100 K": 10.0, "200 K": 22.9, "298 K": 31.9, "600 K": 48.6, "1000 K": 61.2}, "isochoric_heat_capacity_J_per_K_mol_atoms": {"50 K": 6.3, "100 K": 15.0, "200 K": 21.4, "298 K": 23.2, "600 K": 24.5, "1000 K": 24.8}, "isochoric_specific_heat_at_298_K_J_per_g_K": 0.568, "mean_on_site_force_constant_N_per_m": {"Na": 28, "Al": 110, "Ge": 106}, "rms_displacement_along_one_axis_at_298_K_Å": {"Na": 0.142, "Al": 0.098, "Ge": 0.098}, "rms_displacement_along_one_axis_at_0_K_Å": {"Na": 0.074, "Al": 0.054, "Ge": 0.044}, "rms_displacement_by_axis_at_298_K_Å": {"Na": {"c": 0.133, "perpendicular to c": 0.146}, "Al": {"c": 0.111, "perpendicular to c": 0.091}, "Ge": {"c": 0.099, "perpendicular to c": 0.097}}}, "ground_state": {"method": "r²SCAN", "program": "dft", "energy_above_hull_meV_per_atom": 0, "magnetic_order": "none"}, "notes_on_the_results": {"notes": ["The zone's boundary is listed only where a wave doubles the cell. The softest mode there has 66% of its kinetic energy on Ge and 26% on Al, and moves the atoms mostly perpendicular to c.", "It's calculated as a metal, without LO–TO splitting, so if the real crystal has a gap, the top of each band of modes may be too low.", "The remaining notes are on the crystal's structure and ground state.", "The ground state's bands, in r²SCAN, touch or overlap only slightly, and that functional can close a real gap."]}, "run_times": {"this_property": ["r²SCAN single point (6 atoms, 864 k-points): 16 s on 4 vCPUs (Intel Xeon).", "r²SCAN single point, 36 runs: from 19 s (6 atoms, 864 k-points) to 3.3 min (24 atoms, 216 k-points) on 16 vCPUs, summing to 43 min.", "phonopy, phonon spectrum and thermal properties from given force constants (6 atoms): 1 s on 4 vCPUs (AMD EPYC).", "phonopy, phonon density of states from given force constants (6 atoms): 2 s on 4 vCPUs (AMD EPYC).", "phonopy, phonon dispersion from given force constants (6 atoms): 1 s on 4 vCPUs (AMD EPYC).", "Together these used 11 vCPU-hours."]}}